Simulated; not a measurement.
{"material": "YPt₃ on Si(111)", "family": "metallic compounds on silicon and germanium", "design": {"semiconductor": "Si", "face": "(111)", "contact": "YPt3"}, "name": "YPt₃ on Si(111)", "semiconductor": "Si", "semiconductor_face": "(111)", "contact": "YPt3", "contact_structure": "relaxed from COD 1537937", "contact_space_group": "Pm-3m", "spin": "none, so any magnetic order is left out", "terminating_element": null, "segregated_element": null, "method": "Periodic cells of alternating semiconductor and contact, each with two interfaces and its own orientation of the contact, which takes the strain. The learned potential PET-MAD chose each cell's endings and arrangement. Our DFT code then relaxed all but the semiconductor's middle in r²SCAN (PAW, 480 eV). A barrier joins r²SCAN's Fermi level to the bulk's HSE06 band edges through the electrostatic potential in that middle, with spin–orbit coupling in the valence edge. It and the interface energy are means of the cell's two interfaces. The interface energy is against the bulk semiconductor and the strained contact, whose strain energy is the learned potential's, at the chemical potentials given, which are in the middle of any range that is left free, and against the pure element for any added atoms. That with no reservoir has each cell at the potentials that favour it least, of those that the two crystals allow. A relaxation has settled once its forces are under 0.12 eV/Å and the next step promises under 0.03 eV, or once they are under 0.35 eV/Å and two steps have gained under 0.03 eV.", "check_against_measurements": {"summary": "This method failed its comparison with measurements on such contacts. Against published barriers of 12 compound contacts on Si and Ge, half of them sputtered nitrides and most with one reading, it was 0.30 eV off (root mean square). The difference between two contacts was 0.36 eV off, which is worse than the 0.26 eV of predicting none, and had the right sign in only 7 of 18 pairs that differ by 0.2 eV or more. Three of the nitrides, including the worst miss, had an amorphous layer at the interface, which the calculation lacks, but it fails without them too. SiGe and interface energies are unchecked. So these values are this method's, and aren't known to be a real contact's.", "properties": {}}, "notes": ["every interface is clean and at 0 K; the search lets the outer 3 to 4 Å of each crystal mix, which for a reactive metal can take up most or all of the contact, as that may be only 11 Å thick", "the search is short and can miss the lowest arrangement, and the barriers have no image lowering or band bending", "the k-mesh is shifted to leave out the zone's centre, so states at a band's very edge aren't sampled; a negative barrier means that the Fermi level lies in the band, and its size is rough", "VASP supplied the band edges' small steps from the k-mesh to the true extrema, and the spin–orbit shift"], "caution": "Some of these results are doubtful; see the notes after them.", "electron_barrier_eV": 0.35, "hole_barrier_eV": 0.76, "hse06_band_gap_eV": 1.12, "interface_energy_J_per_m2": 0.12, "interface_energy_with_no_reservoir_J_per_m2": 0.35, "values_are": "means over the cells", "cells_without_a_result": 0, "barrier_standard_error_eV": 0.09, "barrier_standard_error_is": "from the difference between a cell's two interfaces", "chemical_potentials_against_the_elements_eV": {"Si": 0.0, "Y": -2.14, "Pt": -0.71}, "cells": [{"contact_face": "(111)", "contact_strains_percent": [1.4, 1.4], "area_angstrom2": 89.7, "formula": "Pt55Si104Y20", "electron_barrier_eV": 0.31, "hole_barrier_eV": 0.81, "interface_energy_J_per_m2": -0.13, "rough_electron_barriers_at_the_semiconductors_upper_and_lower_faces_from_the_field_in_its_middle_eV": [0.45, 0.17], "k_mesh": [4, 4, 1], "largest_force_eV_per_angstrom": 0.053, "relaxation_settled": true, "thickest_mixed_layer_angstrom": 5.1, "contact_atoms": 75, "contact_atoms_over_3.6_angstrom_from_the_semiconductors": 37, "structure_from_the_learned_potential": {"lattice_angstrom": [[-1.923, 9.993, 0.0], [-7.693, -6.662, 0.0], [-0.288, -4.188, 38.128]], "species": ["Pt", "Pt", "Pt", "Pt", "Pt", "Y", "Y", "Pt", "Y", "Pt", "Pt", "Pt", "Y", "Y", "Y", "Pt", "Pt", "Pt", "Pt", "Pt", "Pt", "Pt", "Pt", "Pt", "Si", "Si", "Si", "Si", "Si", "Si", "Si", "Y", "Pt", "Si", "Si", "Si", "Si", "Si", "Si", "Si", "Si", "Si", "Si", "Si", "Si", "Si", "Si", "Si", "Si", "Si", "Si", "Si", "Si", "Si", "Si", "Si", "Si", "Si", "Si", "Si", "Si", "Si", "Si", "Si", "Si", "Si", "Si", "Si", "Si", "Si", "Si", "Si", "Si", "Si", "Si", "Si", "Si", "Si", "Si", "Si", "Si", "Si", "Si", "Si", "Si", "Si", "Si", "Si", "Si", "Si", "Si", "Si", "Si", "Si", "Si", "Si", "Si", "Si", "Si", "Si", "Si", "Si", "Si", "Si", "Si", "Si", "Si", "Si", "Si", "Si", "Si", "Si", "Si", "Si", "Si", "Si", "Si", "Y", "Si", "Pt", "Si", "Si", "Si", "Si", "Si", "Pt", "Si", "Si", "Pt", "Pt", "Pt", "Pt", "Pt", "Si", "Si", "Y", "Y", "Y", "Pt", "Pt", "Si", "Si", "Pt", "Pt", "Si", "Pt", "Pt", "Y", "Pt", "Pt", "Y", "Pt", "Pt", "Y", "Pt", "Pt", "Pt", "Pt", "Pt", "Pt", "Pt", "Pt", "Pt", "Pt", "Y", "Y", "Y", "Pt", "Pt", "Pt", "Pt", "Pt", "Pt", "Pt", "Pt", "Pt", "Y", "Y", "Y"], "cartesian_positions_angstrom": [[-2.36, 2.78, -15.229], [-3.435, -0.248, -15.196], [-7.112, 4.296, -15.056], [-8.015, 1.53, -15.036], [-4.209, 4.925, -15.062], [-5.139, 2.061, -14.989], [-3.23, 7.811, -14.958], [-4.21, -2.935, -15.034], [-7.198, -3.61, -14.97], [-1.314, 5.446, -15.027], [-6.176, -0.773, -15.009], [-1.846, 0.902, -13.451], [-8.64, 3.269, -12.875], [-2.601, 4.072, -12.83], [-4.352, -1.131, -12.736], [-5.646, 3.869, -12.692], [-5.314, -3.925, -12.675], [-1.594, 6.981, -12.626], [-4.481, 6.343, -12.652], [-6.647, 1.055, -12.512], [-7.289, -1.662, -12.614], [-4.075, 1.727, -11.721], [-7.864, -4.303, -11.705], [-3.476, 8.668, -11.576], [-6.034, 2.578, -10.777], [-7.715, -0.074, -10.748], [-6.308, -2.819, -10.76], [-3.025, 6.45, -10.705], [-2.183, 2.344, -10.448], [-0.625, 0.456, -10.383], [-3.056, 0.077, -10.361], [-5.815, 5.526, -10.237], [-1.447, 4.671, -10.273], [-7.676, 0.019, -8.359], [-5.82, 3.215, -8.354], [-5.826, -3.243, -8.34], [-3.77, 6.632, -8.33], [-1.985, 3.364, -8.23], [-3.77, -0.026, -8.159], [-7.706, -6.612, -8.181], [-7.679, 4.47, -7.511], [-7.729, -2.183, -7.466], [-3.816, -2.257, -7.492], [-5.75, 1.054, -7.469], [-3.916, 4.421, -7.474], [-1.894, 7.788, -7.484], [-1.909, 1.147, -7.373], [-7.693, -2.221, -5.104], [-1.923, 7.773, -5.104], [-5.77, 1.11, -5.104], [-7.693, 4.442, -5.104], [-1.923, 1.11, -5.104], [-3.846, 4.442, -5.104], [-3.846, -2.221, -5.104], [-5.77, -1.11, -4.318], [-7.693, 2.221, -4.318], [-3.846, 2.221, -4.318], [-5.77, 5.552, -4.318], [-7.693, -4.442, -4.318], [-1.923, 5.552, -4.318], [-1.923, -1.11, -4.318], [-5.77, -1.11, -1.963], [-7.693, 2.221, -1.963], [-3.846, 2.221, -1.963], [-5.77, 5.552, -1.963], [-7.693, -4.442, -1.963], [-1.923, 5.552, -1.963], [-1.923, -1.11, -1.963], [-3.846, 0.0, -1.178], [-5.77, 3.331, -1.178], [-1.923, 3.331, -1.178], [-3.846, 6.662, -1.178], [-5.77, -3.331, -1.178], [-7.693, 0.0, -1.178], [-1.923, 9.993, -1.178], [-3.846, 0.0, 1.178], [-5.77, 3.331, 1.178], [-1.923, 3.331, 1.178], [-3.846, 6.662, 1.178], [-5.77, -3.331, 1.178], [-7.693, 0.0, 1.178], [-1.923, 9.993, 1.178], [-1.923, 1.11, 1.963], [-3.846, 4.442, 1.963], [-7.693, -2.221, 1.963], [-1.923, 7.773, 1.963], [-3.846, -2.221, 1.963], [-5.77, 1.11, 1.963], [-7.693, 4.442, 1.963], [-1.923, 1.11, 4.318], [-3.846, 4.442, 4.318], [-7.693, -2.221, 4.318], [-1.923, 7.773, 4.318], [-3.846, -2.221, 4.318], [-5.77, 1.11, 4.318], [-7.693, 4.442, 4.318], [-7.693, -4.442, 5.104], [-1.923, 5.552, 5.104], [-5.77, -1.11, 5.104], [-7.693, 2.221, 5.104], [-1.923, -1.11, 5.104], [-3.846, 2.221, 5.104], [-5.77, 5.552, 5.104], [-7.741, -4.47, 7.398], [-1.855, 5.53, 7.438], [-5.764, -1.136, 7.454], [-3.847, 2.259, 7.451], [-7.688, 2.242, 7.477], [-2.0, -1.13, 7.511], [-5.793, 5.55, 7.537], [-0.063, -0.002, 8.183], [-7.651, 0.015, 8.217], [-1.894, 3.335, 8.25], [-3.749, 6.572, 8.3], [-3.933, 0.094, 8.341], [-5.763, 3.337, 8.323], [-5.902, -3.389, 8.334], [-3.886, -2.242, 10.049], [-0.338, 0.319, 10.464], [-4.764, 0.714, 10.563], [-7.276, 0.169, 10.52], [-1.383, 3.272, 10.549], [-5.506, 3.01, 10.661], [-3.191, 6.283, 10.711], [-6.604, -3.566, 10.798], [-7.699, 4.15, 11.265], [-2.544, 1.27, 11.427], [-8.613, 1.877, 11.479], [-1.615, -1.401, 11.647], [-1.234, 5.4, 11.832], [-3.672, 4.065, 11.941], [-6.127, -1.408, 12.015], [-4.9, -3.714, 12.888], [-3.874, -1.519, 12.853], [-5.861, 4.118, 12.956], [-5.424, 1.146, 13.349], [-3.849, 6.508, 13.59], [-7.483, -5.631, 13.578], [-8.555, 1.211, 13.673], [-2.614, 1.848, 13.732], [-1.832, 4.054, 13.789], [-7.525, -1.082, 14.029], [-2.671, -0.692, 14.625], [-6.603, 3.044, 15.067], [-6.219, 5.371, 15.147], [-1.972, 5.93, 15.502], [-7.994, -2.843, 15.671], [-5.128, -1.954, 15.874], [-7.071, 0.357, 15.923], [-4.384, 0.902, 16.038], [-3.7, 3.632, 16.074], [-6.418, -4.919, 16.099], [-1.478, 1.295, 16.101], [-1.879, 8.805, 16.172], [-4.485, 6.567, 16.368], [-7.673, 1.793, 18.318], [-1.896, 2.903, 18.334], [-3.922, -2.611, 18.509], [-2.945, 7.755, 18.485], [-4.756, 2.354, 18.392], [-6.682, -3.15, 18.274], [-7.638, -6.044, 18.383], [-3.769, 5.063, 18.529], [-5.733, -0.385, 18.273], [-2.827, 0.068, 18.331], [-6.648, 4.547, 18.311], [-8.591, -1.016, 18.251], [-1.234, -0.447, 20.708], [-5.114, 3.945, 20.727], [-7.064, -1.541, 20.728], [-4.221, -0.952, 20.704], [-8.019, 3.415, 20.725], [-2.163, 4.554, 20.769], [-3.174, 1.813, 20.767], [-5.194, -3.773, 20.703], [-8.948, 0.639, 20.732], [-6.103, 1.221, 20.698], [-7.999, -4.335, 20.69], [-4.107, 6.721, 20.877]]}, "structure_relaxed_in_r2scan": {"lattice_angstrom": [[-1.923, 9.993, 0.0], [-7.693, -6.662, 0.0], [-0.28, -4.205, 38.084]], "species": ["Pt", "Pt", "Pt", "Pt", "Pt", "Y", "Y", "Pt", "Y", "Pt", "Pt", "Pt", "Y", "Y", "Y", "Pt", "Pt", "Pt", "Pt", "Pt", "Pt", "Pt", "Pt", "Pt", "Si", "Si", "Si", "Si", "Si", "Si", "Si", "Y", "Pt", "Si", "Si", "Si", "Si", "Si", "Si", "Si", "Si", "Si", "Si", "Si", "Si", "Si", "Si", "Si", "Si", "Si", "Si", "Si", "Si", "Si", "Si", "Si", "Si", "Si", "Si", "Si", "Si", "Si", "Si", "Si", "Si", "Si", "Si", "Si", "Si", "Si", "Si", "Si", "Si", "Si", "Si", "Si", "Si", "Si", "Si", "Si", "Si", "Si", "Si", "Si", "Si", "Si", "Si", "Si", "Si", "Si", "Si", "Si", "Si", "Si", "Si", "Si", "Si", "Si", "Si", "Si", "Si", "Si", "Si", "Si", "Si", "Si", "Si", "Si", "Si", "Si", "Si", "Si", "Si", "Si", "Si", "Si", "Si", "Y", "Si", "Pt", "Si", "Si", "Si", "Si", "Si", "Pt", "Si", "Si", "Pt", "Pt", "Pt", "Pt", "Pt", "Si", "Si", "Y", "Y", "Y", "Pt", "Pt", "Si", "Si", "Pt", "Pt", "Si", "Pt", "Pt", "Y", "Pt", "Pt", "Y", "Pt", "Pt", "Y", "Pt", "Pt", "Pt", "Pt", "Pt", "Pt", "Pt", "Pt", "Pt", "Pt", "Y", "Y", "Y", "Pt", "Pt", "Pt", "Pt", "Pt", "Pt", "Pt", "Pt", "Pt", "Y", "Y", "Y"], "cartesian_positions_angstrom": [[-2.345, 2.721, -15.167], [-3.382, -0.182, -15.145], [-7.097, 4.33, -15.047], [-8.018, 1.524, -15.039], [-4.18, 4.914, -15.029], [-5.165, 2.08, -14.99], [-3.221, 7.797, -14.991], [-4.165, -2.889, -15.008], [-7.157, -3.561, -14.983], [-1.294, 5.433, -14.999], [-6.158, -0.745, -14.982], [-1.801, 0.883, -13.359], [-8.624, 3.292, -12.916], [-2.578, 4.073, -12.804], [-4.342, -1.111, -12.725], [-5.627, 3.879, -12.683], [-5.289, -3.911, -12.687], [-1.615, 7.006, -12.651], [-4.449, 6.348, -12.649], [-6.631, 1.089, -12.475], [-7.307, -1.657, -12.586], [-4.061, 1.749, -11.7], [-7.794, -4.296, -11.659], [-3.467, 8.638, -11.529], [-5.986, 2.601, -10.767], [-7.776, -0.038, -10.771], [-6.228, -2.79, -10.771], [-3.004, 6.429, -10.695], [-2.137, 2.336, -10.462], [-0.606, 0.444, -10.39], [-3.027, 0.087, -10.358], [-5.802, 5.546, -10.254], [-1.401, 4.675, -10.207], [-7.699, 0.007, -8.378], [-5.849, 3.211, -8.35], [-5.834, -3.234, -8.344], [-3.78, 6.637, -8.339], [-2.007, 3.365, -8.224], [-3.795, -0.035, -8.17], [-7.72, -6.618, -8.175], [-7.701, 4.474, -7.511], [-7.742, -2.188, -7.468], [-3.824, -2.262, -7.488], [-5.772, 1.041, -7.474], [-3.934, 4.422, -7.48], [-1.899, 7.781, -7.483], [-1.928, 1.142, -7.385], [-7.693, -2.221, -5.104], [-1.923, 7.773, -5.104], [-5.77, 1.11, -5.104], [-7.693, 4.442, -5.104], [-1.923, 1.11, -5.104], [-3.846, 4.442, -5.104], [-3.846, -2.221, -5.104], [-5.77, -1.11, -4.318], [-7.693, 2.221, -4.318], [-3.846, 2.221, -4.318], [-5.77, 5.552, -4.318], [-7.693, -4.442, -4.318], [-1.923, 5.552, -4.318], [-1.923, -1.11, -4.318], [-5.77, -1.11, -1.963], [-7.693, 2.221, -1.963], [-3.846, 2.221, -1.963], [-5.77, 5.552, -1.963], [-7.693, -4.442, -1.963], [-1.923, 5.552, -1.963], [-1.923, -1.11, -1.963], [-3.846, 0.0, -1.178], [-5.77, 3.331, -1.178], [-1.923, 3.331, -1.178], [-3.846, 6.662, -1.178], [-5.77, -3.331, -1.178], [-7.693, 0.0, -1.178], [-1.923, 9.993, -1.178], [-3.846, 0.0, 1.178], [-5.77, 3.331, 1.178], [-1.923, 3.331, 1.178], [-3.846, 6.662, 1.178], [-5.77, -3.331, 1.178], [-7.693, 0.0, 1.178], [-1.923, 9.993, 1.178], [-1.923, 1.11, 1.963], [-3.846, 4.442, 1.963], [-7.693, -2.221, 1.963], [-1.923, 7.773, 1.963], [-3.846, -2.221, 1.963], [-5.77, 1.11, 1.963], [-7.693, 4.442, 1.963], [-1.923, 1.11, 4.318], [-3.846, 4.442, 4.318], [-7.693, -2.221, 4.318], [-1.923, 7.773, 4.318], [-3.846, -2.221, 4.318], [-5.77, 1.11, 4.318], [-7.693, 4.442, 4.318], [-7.693, -4.442, 5.104], [-1.923, 5.552, 5.104], [-5.77, -1.11, 5.104], [-7.693, 2.221, 5.104], [-1.923, -1.11, 5.104], [-3.846, 2.221, 5.104], [-5.77, 5.552, 5.104], [-7.751, -4.488, 7.399], [-1.854, 5.528, 7.43], [-5.773, -1.138, 7.44], [-3.856, 2.27, 7.466], [-7.701, 2.234, 7.487], [-2.016, -1.132, 7.51], [-5.794, 5.544, 7.53], [-0.081, -0.017, 8.201], [-7.653, 0.0, 8.221], [-1.887, 3.341, 8.252], [-3.754, 6.565, 8.3], [-3.953, 0.099, 8.344], [-5.784, 3.343, 8.346], [-5.908, -3.401, 8.321], [-3.907, -2.217, 10.002], [-0.4, 0.291, 10.493], [-4.747, 0.751, 10.555], [-7.228, 0.153, 10.509], [-1.296, 3.371, 10.533], [-5.46, 3.012, 10.694], [-3.164, 6.273, 10.687], [-6.562, -3.543, 10.781], [-7.73, 4.121, 11.245], [-2.533, 1.444, 11.379], [-8.621, 1.846, 11.458], [-1.633, -1.494, 11.591], [-1.214, 5.433, 11.831], [-3.66, 4.148, 11.924], [-6.11, -1.412, 12.033], [-4.895, -3.719, 12.863], [-3.86, -1.542, 12.83], [-5.867, 4.138, 12.885], [-5.358, 1.135, 13.372], [-3.795, 6.544, 13.613], [-7.52, -5.649, 13.546], [-8.502, 1.14, 13.643], [-2.582, 1.919, 13.742], [-1.787, 4.109, 13.804], [-7.467, -1.066, 14.075], [-2.667, -0.651, 14.557], [-6.673, 3.085, 14.912], [-6.232, 5.382, 15.098], [-1.972, 5.971, 15.57], [-7.999, -2.784, 15.735], [-5.124, -1.951, 15.893], [-7.014, 0.399, 15.94], [-4.318, 0.895, 16.056], [-3.723, 3.618, 16.072], [-6.423, -4.893, 16.053], [-1.473, 1.298, 16.102], [-1.815, 8.84, 16.15], [-4.526, 6.513, 16.346], [-7.648, 1.78, 18.336], [-1.878, 2.899, 18.313], [-3.883, -2.628, 18.5], [-2.918, 7.761, 18.449], [-4.736, 2.331, 18.388], [-6.639, -3.155, 18.262], [-7.615, -6.047, 18.357], [-3.756, 5.065, 18.503], [-5.702, -0.405, 18.277], [-2.798, 0.067, 18.364], [-6.657, 4.535, 18.297], [-8.552, -1.016, 18.28], [-1.222, -0.458, 20.709], [-5.102, 3.966, 20.705], [-7.032, -1.542, 20.71], [-4.182, -0.978, 20.708], [-7.99, 3.43, 20.723], [-2.142, 4.54, 20.729], [-3.151, 1.798, 20.763], [-5.155, -3.787, 20.692], [-8.917, 0.644, 20.718], [-6.062, 1.229, 20.693], [-7.973, -4.344, 20.661], [-4.06, 6.721, 20.844]]}}, {"contact_face": "(111)", "contact_strains_percent": [1.4, 1.4], "area_angstrom2": 89.7, "formula": "Pt56Si99Y19", "electron_barrier_eV": 0.51, "hole_barrier_eV": 0.61, "interface_energy_J_per_m2": 0.23, "rough_electron_barriers_at_the_semiconductors_upper_and_lower_faces_from_the_field_in_its_middle_eV": [0.29, 0.73], "depth_of_the_deepest_atom_whose_bonding_differs_from_the_bulks_angstrom": 6.3, "k_mesh": [4, 4, 1], "largest_force_eV_per_angstrom": 0.115, "relaxation_settled": true, "thickest_mixed_layer_angstrom": 0.7, "contact_atoms": 75, "contact_atoms_over_3.6_angstrom_from_the_semiconductors": 46, "structure_from_the_learned_potential": {"lattice_angstrom": [[-1.923, 9.993, 0.0], [-7.693, -6.662, 0.0], [-4.58, 1.045, 37.211]], "species": ["Pt", "Pt", "Pt", "Y", "Pt", "Y", "Y", "Pt", "Pt", "Pt", "Pt", "Pt", "Y", "Y", "Y", "Pt", "Pt", "Pt", "Pt", "Pt", "Pt", "Pt", "Pt", "Pt", "Si", "Si", "Si", "Si", "Si", "Si", "Si", "Si", "Pt", "Si", "Si", "Si", "Si", "Si", "Si", "Si", "Si", "Si", "Si", "Si", "Si", "Si", "Si", "Si", "Si", "Si", "Si", "Si", "Si", "Si", "Si", "Si", "Si", "Si", "Si", "Si", "Si", "Si", "Si", "Si", "Si", "Si", "Si", "Si", "Si", "Si", "Si", "Si", "Si", "Si", "Si", "Si", "Si", "Si", "Si", "Si", "Si", "Si", "Si", "Si", "Si", "Si", "Si", "Si", "Si", "Si", "Si", "Si", "Si", "Si", "Si", "Si", "Si", "Si", "Si", "Si", "Si", "Si", "Si", "Si", "Si", "Si", "Si", "Si", "Si", "Si", "Si", "Si", "Si", "Si", "Si", "Si", "Si", "Pt", "Si", "Si", "Y", "Si", "Si", "Si", "Si", "Si", "Pt", "Pt", "Pt", "Pt", "Pt", "Pt", "Pt", "Pt", "Y", "Y", "Pt", "Y", "Pt", "Pt", "Y", "Y", "Pt", "Pt", "Pt", "Y", "Pt", "Pt", "Pt", "Pt", "Pt", "Pt", "Pt", "Pt", "Pt", "Pt", "Pt", "Pt", "Pt", "Y", "Y", "Y", "Pt", "Pt", "Pt", "Pt", "Pt", "Pt", "Pt", "Pt", "Pt", "Y", "Y", "Y"], "cartesian_positions_angstrom": [[-7.413, 0.548, -15.269], [-9.515, 2.928, -15.269], [-5.454, 6.23, -15.044], [-2.545, 6.807, -15.004], [-5.448, -1.551, -15.073], [-6.366, -4.494, -14.989], [-4.655, 1.344, -14.991], [-2.632, -0.931, -15.053], [-3.526, 4.021, -15.016], [-1.667, 1.812, -15.052], [-8.301, -2.163, -15.025], [-7.595, 2.496, -13.527], [-5.348, 4.402, -12.882], [-7.056, -0.73, -12.847], [-1.039, 0.117, -12.791], [-5.164, -3.011, -12.664], [-3.983, -0.5, -12.662], [-4.318, 7.212, -12.614], [-8.032, -3.615, -12.617], [-2.403, 4.998, -12.57], [-3.015, 2.303, -12.533], [-1.711, 7.717, -11.791], [-5.597, 1.622, -11.778], [-8.07, 4.649, -11.627], [-3.865, -2.099, -10.913], [-1.874, 3.364, -10.762], [-3.166, 6.277, -10.724], [-3.683, 0.842, -10.745], [-6.583, -3.147, -10.698], [-7.436, 0.991, -10.45], [-6.554, 3.27, -10.392], [-8.975, 2.908, -10.354], [-8.189, -1.323, -10.252], [-3.839, -2.183, -8.473], [-3.736, 6.584, -8.441], [-3.779, 0.186, -8.45], [-5.887, -3.364, -8.412], [-1.915, 3.333, -8.351], [-7.671, 0.022, -8.221], [-5.81, 3.369, -8.188], [-9.589, 3.29, -8.156], [-7.692, -2.216, -7.462], [-3.844, 4.437, -7.489], [-1.885, 1.126, -7.467], [-5.723, 1.128, -7.461], [-1.928, 7.74, -7.426], [-7.702, 4.484, -7.417], [-7.693, -2.221, -5.104], [-1.923, 7.773, -5.104], [-5.77, 1.11, -5.104], [-7.693, 4.442, -5.104], [-1.923, 1.11, -5.104], [-3.846, 4.442, -5.104], [-3.846, -2.221, -5.104], [-5.77, -1.11, -4.318], [-7.693, 2.221, -4.318], [-3.846, 2.221, -4.318], [-5.77, 5.552, -4.318], [-7.693, -4.442, -4.318], [-1.923, 5.552, -4.318], [-1.923, -1.11, -4.318], [-5.77, -1.11, -1.963], [-7.693, 2.221, -1.963], [-3.846, 2.221, -1.963], [-5.77, 5.552, -1.963], [-7.693, -4.442, -1.963], [-1.923, 5.552, -1.963], [-1.923, -1.11, -1.963], [-3.846, 0.0, -1.178], [-5.77, 3.331, -1.178], [-1.923, 3.331, -1.178], [-3.846, 6.662, -1.178], [-5.77, -3.331, -1.178], [-7.693, 0.0, -1.178], [-1.923, 9.993, -1.178], [-3.846, 0.0, 1.178], [-5.77, 3.331, 1.178], [-1.923, 3.331, 1.178], [-3.846, 6.662, 1.178], [-5.77, -3.331, 1.178], [-7.693, 0.0, 1.178], [-1.923, 9.993, 1.178], [-1.923, 1.11, 1.963], [-3.846, 4.442, 1.963], [-7.693, -2.221, 1.963], [-1.923, 7.773, 1.963], [-3.846, -2.221, 1.963], [-5.77, 1.11, 1.963], [-7.693, 4.442, 1.963], [-1.923, 1.11, 4.318], [-3.846, 4.442, 4.318], [-7.693, -2.221, 4.318], [-1.923, 7.773, 4.318], [-3.846, -2.221, 4.318], [-5.77, 1.11, 4.318], [-7.693, 4.442, 4.318], [-7.693, -4.442, 5.104], [-1.923, 5.552, 5.104], [-5.77, -1.11, 5.104], [-7.693, 2.221, 5.104], [-1.923, -1.11, 5.104], [-3.846, 2.221, 5.104], [-5.77, 5.552, 5.104], [-7.735, 2.226, 7.419], [-5.744, -1.123, 7.429], [-5.777, 5.531, 7.454], [-3.843, 2.234, 7.463], [-1.93, 5.589, 7.496], [-7.707, -4.42, 7.517], [-1.928, -1.134, 7.478], [-7.646, -0.0, 8.174], [-5.817, 3.298, 8.177], [-3.836, 0.002, 8.258], [-5.693, -3.305, 8.335], [-9.646, 3.282, 8.347], [-3.894, 6.631, 8.345], [-2.003, 3.424, 8.374], [-2.862, -1.143, 10.33], [-6.948, 0.3, 10.366], [-6.052, 2.588, 10.379], [-7.634, -4.361, 10.4], [-4.511, 0.678, 10.495], [-4.435, 6.466, 10.68], [-4.936, -3.16, 10.728], [-2.477, 9.394, 10.753], [-2.403, 3.892, 10.781], [-8.048, 1.991, 11.587], [-5.54, -1.076, 11.707], [-4.118, 2.64, 11.732], [-3.47, 5.268, 12.428], [-2.814, 7.914, 12.631], [-6.413, -3.453, 12.734], [-7.627, -5.97, 12.72], [-1.497, 2.932, 12.746], [-8.261, -0.847, 12.776], [-6.445, 4.309, 12.775], [-3.571, -2.757, 12.851], [-2.918, 0.201, 12.972], [-5.718, 1.128, 13.458], [-2.416, 6.087, 14.998], [-3.441, 3.289, 14.965], [-9.074, 2.262, 14.991], [-8.104, -2.681, 15.069], [-5.25, 5.626, 15.079], [-6.178, -4.877, 15.083], [-5.24, -1.929, 15.042], [-1.384, 1.223, 15.114], [-2.34, -1.563, 15.128], [-6.291, 2.969, 15.238], [-7.319, 0.036, 15.252], [-4.908, -3.772, 17.404], [-2.954, 1.749, 17.42], [-8.789, 0.67, 17.469], [-3.899, -1.023, 17.45], [-2.054, 4.497, 17.369], [-7.842, 3.398, 17.463], [-6.815, -1.612, 17.46], [-4.866, 3.968, 17.434], [-1.072, -0.455, 17.417], [-7.778, -4.347, 17.467], [-5.814, 1.172, 17.416], [-3.934, 6.716, 17.456], [-7.454, -5.996, 19.835], [-5.564, -0.526, 19.732], [-3.605, 5.025, 19.83], [-6.517, -3.269, 19.855], [-4.563, 2.328, 19.742], [-2.632, 7.871, 19.771], [-1.677, 2.886, 19.832], [-7.497, 1.76, 19.813], [-3.672, -2.74, 19.762], [-2.607, 0.136, 19.814], [-8.442, -1.034, 19.765], [-6.504, 4.518, 19.77]]}, "structure_relaxed_in_r2scan": {"lattice_angstrom": [[-1.923, 9.993, 0.0], [-7.693, -6.662, 0.0], [-4.577, 1.058, 37.166]], "species": ["Pt", "Pt", "Pt", "Y", "Pt", "Y", "Y", "Pt", "Pt", "Pt", "Pt", "Pt", "Y", "Y", "Y", "Pt", "Pt", "Pt", "Pt", "Pt", "Pt", "Pt", "Pt", "Pt", "Si", "Si", "Si", "Si", "Si", "Si", "Si", "Si", "Pt", "Si", "Si", "Si", "Si", "Si", "Si", "Si", "Si", "Si", "Si", "Si", "Si", "Si", "Si", "Si", "Si", "Si", "Si", "Si", "Si", "Si", "Si", "Si", "Si", "Si", "Si", "Si", "Si", "Si", "Si", "Si", "Si", "Si", "Si", "Si", "Si", "Si", "Si", "Si", "Si", "Si", "Si", "Si", "Si", "Si", "Si", "Si", "Si", "Si", "Si", "Si", "Si", "Si", "Si", "Si", "Si", "Si", "Si", "Si", "Si", "Si", "Si", "Si", "Si", "Si", "Si", "Si", "Si", "Si", "Si", "Si", "Si", "Si", "Si", "Si", "Si", "Si", "Si", "Si", "Si", "Si", "Si", "Si", "Si", "Pt", "Si", "Si", "Y", "Si", "Si", "Si", "Si", "Si", "Pt", "Pt", "Pt", "Pt", "Pt", "Pt", "Pt", "Pt", "Y", "Y", "Pt", "Y", "Pt", "Pt", "Y", "Y", "Pt", "Pt", "Pt", "Y", "Pt", "Pt", "Pt", "Pt", "Pt", "Pt", "Pt", "Pt", "Pt", "Pt", "Pt", "Pt", "Pt", "Y", "Y", "Y", "Pt", "Pt", "Pt", "Pt", "Pt", "Pt", "Pt", "Pt", "Pt", "Y", "Y", "Y"], "cartesian_positions_angstrom": [[-7.434, 0.579, -15.218], [-9.496, 2.887, -15.236], [-5.485, 6.247, -15.033], [-2.573, 6.771, -15.005], [-5.464, -1.531, -15.041], [-6.377, -4.482, -15.005], [-4.626, 1.32, -15.0], [-2.621, -0.958, -15.016], [-3.511, 3.989, -15.018], [-1.64, 1.802, -15.023], [-8.319, -2.163, -14.989], [-7.586, 2.538, -13.484], [-5.358, 4.383, -12.935], [-7.077, -0.745, -12.819], [-1.056, 0.112, -12.778], [-5.18, -3.036, -12.674], [-4.015, -0.51, -12.667], [-4.322, 7.203, -12.611], [-8.028, -3.637, -12.628], [-2.393, 5.004, -12.545], [-3.054, 2.293, -12.531], [-1.719, 7.7, -11.79], [-5.603, 1.59, -11.745], [-8.056, 4.649, -11.595], [-3.884, -2.113, -10.894], [-1.888, 3.36, -10.784], [-3.184, 6.288, -10.719], [-3.674, 0.817, -10.748], [-6.569, -3.16, -10.697], [-7.459, 0.962, -10.426], [-6.555, 3.255, -10.387], [-8.97, 2.889, -10.349], [-8.2, -1.376, -10.148], [-3.838, -2.182, -8.342], [-3.741, 6.596, -8.425], [-3.773, 0.184, -8.438], [-5.874, -3.36, -8.399], [-1.919, 3.361, -8.366], [-7.665, 0.044, -8.181], [-5.806, 3.37, -8.181], [-9.592, 3.305, -8.154], [-7.684, -2.209, -7.47], [-3.84, 4.445, -7.488], [-1.88, 1.152, -7.474], [-5.714, 1.132, -7.456], [-1.93, 7.756, -7.421], [-7.697, 4.484, -7.415], [-7.693, -2.221, -5.104], [-1.923, 7.773, -5.104], [-5.77, 1.11, -5.104], [-7.693, 4.442, -5.104], [-1.923, 1.11, -5.104], [-3.846, 4.442, -5.104], [-3.846, -2.221, -5.104], [-5.77, -1.11, -4.318], [-7.693, 2.221, -4.318], [-3.846, 2.221, -4.318], [-5.77, 5.552, -4.318], [-7.693, -4.442, -4.318], [-1.923, 5.552, -4.318], [-1.923, -1.11, -4.318], [-5.77, -1.11, -1.963], [-7.693, 2.221, -1.963], [-3.846, 2.221, -1.963], [-5.77, 5.552, -1.963], [-7.693, -4.442, -1.963], [-1.923, 5.552, -1.963], [-1.923, -1.11, -1.963], [-3.846, 0.0, -1.178], [-5.77, 3.331, -1.178], [-1.923, 3.331, -1.178], [-3.846, 6.662, -1.178], [-5.77, -3.331, -1.178], [-7.693, 0.0, -1.178], [-1.923, 9.993, -1.178], [-3.846, 0.0, 1.178], [-5.77, 3.331, 1.178], [-1.923, 3.331, 1.178], [-3.846, 6.662, 1.178], [-5.77, -3.331, 1.178], [-7.693, 0.0, 1.178], [-1.923, 9.993, 1.178], [-1.923, 1.11, 1.963], [-3.846, 4.442, 1.963], [-7.693, -2.221, 1.963], [-1.923, 7.773, 1.963], [-3.846, -2.221, 1.963], [-5.77, 1.11, 1.963], [-7.693, 4.442, 1.963], [-1.923, 1.11, 4.318], [-3.846, 4.442, 4.318], [-7.693, -2.221, 4.318], [-1.923, 7.773, 4.318], [-3.846, -2.221, 4.318], [-5.77, 1.11, 4.318], [-7.693, 4.442, 4.318], [-7.693, -4.442, 5.104], [-1.923, 5.552, 5.104], [-5.77, -1.11, 5.104], [-7.693, 2.221, 5.104], [-1.923, -1.11, 5.104], [-3.846, 2.221, 5.104], [-5.77, 5.552, 5.104], [-7.731, 2.227, 7.424], [-5.74, -1.124, 7.436], [-5.776, 5.533, 7.452], [-3.83, 2.23, 7.468], [-1.934, 5.58, 7.487], [-7.701, -4.422, 7.509], [-1.923, -1.133, 7.483], [-7.651, -0.006, 8.174], [-5.807, 3.297, 8.183], [-3.827, 0.001, 8.265], [-5.692, -3.308, 8.345], [-9.64, 3.281, 8.357], [-3.887, 6.629, 8.332], [-1.991, 3.423, 8.387], [-2.864, -1.139, 10.334], [-6.958, 0.312, 10.371], [-6.055, 2.591, 10.391], [-7.642, -4.388, 10.427], [-4.534, 0.664, 10.516], [-4.473, 6.457, 10.655], [-4.953, -3.201, 10.748], [-2.478, 9.386, 10.771], [-2.383, 3.914, 10.804], [-8.058, 2.004, 11.592], [-5.566, -1.1, 11.698], [-4.093, 2.636, 11.725], [-3.479, 5.283, 12.411], [-2.807, 7.935, 12.671], [-6.425, -3.447, 12.747], [-7.634, -5.974, 12.731], [-1.51, 2.929, 12.757], [-8.273, -0.841, 12.782], [-6.44, 4.308, 12.791], [-3.583, -2.727, 12.827], [-2.93, 0.209, 13.016], [-5.737, 1.12, 13.401], [-2.407, 6.106, 14.992], [-3.416, 3.326, 14.995], [-9.1, 2.284, 15.028], [-8.082, -2.663, 15.05], [-5.23, 5.627, 15.054], [-6.168, -4.897, 15.064], [-5.232, -1.973, 15.073], [-1.384, 1.237, 15.116], [-2.347, -1.578, 15.13], [-6.286, 2.926, 15.221], [-7.291, 0.06, 15.239], [-4.903, -3.79, 17.387], [-2.956, 1.767, 17.415], [-8.777, 0.68, 17.45], [-3.896, -1.023, 17.449], [-2.032, 4.519, 17.334], [-7.819, 3.388, 17.442], [-6.806, -1.616, 17.448], [-4.861, 3.975, 17.421], [-1.08, -0.449, 17.411], [-7.77, -4.349, 17.45], [-5.801, 1.168, 17.426], [-3.929, 6.719, 17.459], [-7.446, -6.002, 19.804], [-5.559, -0.528, 19.731], [-3.606, 5.052, 19.832], [-6.529, -3.274, 19.837], [-4.569, 2.332, 19.748], [-2.643, 7.89, 19.77], [-1.681, 2.907, 19.799], [-7.476, 1.746, 19.818], [-3.666, -2.729, 19.771], [-2.604, 0.157, 19.786], [-8.445, -1.013, 19.74], [-6.495, 4.52, 19.747]]}}, {"contact_face": "(111)", "contact_strains_percent": [-0.4, -0.4], "area_angstrom2": 115.3, "formula": "Pt72Si124Y26", "electron_barrier_eV": 0.25, "hole_barrier_eV": 0.87, "interface_energy_J_per_m2": 0.27, "depth_of_the_deepest_atom_whose_bonding_differs_from_the_bulks_angstrom": 4.0, "k_mesh": [4, 4, 1], "largest_force_eV_per_angstrom": 0.075, "relaxation_settled": true, "thickest_mixed_layer_angstrom": 0.7, "contact_atoms": 98, "contact_atoms_over_3.6_angstrom_from_the_semiconductors": 64, "structure_from_the_learned_potential": {"lattice_angstrom": [[11.539, 0.0, 0.0], [-5.77, 9.993, 0.0], [3.613, 1.876, 36.551]], "species": ["Y", "Y", "Y", "Y", "Pt", "Pt", "Pt", "Pt", "Pt", "Pt", "Pt", "Pt", "Pt", "Pt", "Pt", "Pt", "Pt", "Pt", "Pt", "Pt", "Y", "Pt", "Pt", "Pt", "Pt", "Pt", "Pt", "Y", "Pt", "Pt", "Y", "Y", "Si", "Si", "Si", "Si", "Si", "Si", "Si", "Y", "Si", "Si", "Si", "Si", "Si", "Si", "Si", "Si", "Si", "Si", "Si", "Si", "Si", "Si", "Si", "Si", "Si", "Si", "Si", "Si", "Si", "Si", "Si", "Si", "Si", "Si", "Si", "Si", "Si", "Si", "Si", "Si", "Si", "Si", "Si", "Si", "Si", "Si", "Si", "Si", "Si", "Si", "Si", "Si", "Si", "Si", "Si", "Si", "Si", "Si", "Si", "Si", "Si", "Si", "Si", "Si", "Si", "Si", "Si", "Si", "Si", "Si", "Si", "Si", "Si", "Si", "Si", "Si", "Si", "Si", "Si", "Si", "Si", "Si", "Si", "Si", "Si", "Si", "Si", "Si", "Si", "Si", "Si", "Si", "Si", "Si", "Si", "Si", "Si", "Si", "Si", "Si", "Si", "Si", "Si", "Si", "Si", "Si", "Si", "Si", "Si", "Si", "Si", "Si", "Si", "Si", "Si", "Si", "Si", "Y", "Si", "Si", "Si", "Si", "Si", "Si", "Si", "Si", "Pt", "Y", "Y", "Pt", "Pt", "Pt", "Pt", "Pt", "Pt", "Y", "Y", "Pt", "Pt", "Pt", "Pt", "Pt", "Pt", "Pt", "Pt", "Pt", "Pt", "Pt", "Pt", "Pt", "Pt", "Pt", "Y", "Pt", "Pt", "Y", "Y", "Y", "Pt", "Pt", "Pt", "Pt", "Pt", "Pt", "Pt", "Pt", "Y", "Y", "Y", "Y", "Pt", "Pt", "Pt", "Pt", "Pt", "Pt", "Pt", "Pt", "Pt", "Pt", "Pt", "Pt", "Y", "Y", "Y", "Y", "Pt", "Pt", "Pt", "Pt"], "cartesian_positions_angstrom": [[1.195, 0.687, -14.832], [4.083, 5.663, -14.822], [6.948, 0.699, -14.818], [-1.672, 5.694, -14.718], [2.598, 8.16, -14.76], [5.573, 8.149, -14.749], [9.846, 0.751, -14.746], [-0.233, 8.184, -14.641], [1.204, 5.699, -14.638], [8.434, 3.173, -14.634], [6.967, 5.717, -14.635], [5.504, 3.176, -14.629], [2.653, 3.168, -14.62], [4.072, 0.712, -14.624], [-3.145, 8.17, -14.613], [-0.265, 3.182, -14.608], [4.087, 7.434, -12.468], [2.715, 9.812, -12.467], [5.409, 9.782, -12.472], [8.4, 4.846, -12.336], [1.236, 7.37, -12.278], [6.989, 2.39, -12.228], [1.168, 2.316, -12.235], [2.636, 4.842, -12.218], [-3.175, 9.84, -12.241], [5.568, 4.853, -12.231], [-0.257, 9.85, -12.219], [4.08, 2.348, -12.203], [-0.153, 4.819, -12.138], [-1.671, 7.445, -12.143], [6.969, 7.342, -12.159], [9.848, 2.355, -12.158], [4.08, 5.928, -10.708], [7.174, 0.565, -10.707], [0.896, 0.514, -10.687], [1.372, 3.858, -10.528], [-1.742, 9.246, -10.528], [6.529, 3.771, -10.406], [-0.974, 6.1, -10.383], [3.995, 8.968, -10.052], [8.57, 4.946, -9.966], [7.628, 0.091, -8.359], [3.896, 6.556, -8.358], [0.188, 0.108, -8.339], [9.552, 3.437, -8.3], [7.755, 6.551, -8.3], [-0.046, 6.634, -8.285], [1.85, 3.41, -8.268], [-1.89, 9.887, -8.27], [5.762, 3.323, -8.24], [1.928, 7.773, -7.6], [9.642, 1.166, -7.567], [5.834, 7.767, -7.57], [2.036, 1.172, -7.468], [3.825, 4.412, -7.453], [5.735, 1.101, -7.454], [-0.057, 4.456, -7.412], [-1.937, 7.713, -7.411], [7.636, 4.407, -7.341], [7.693, 4.442, -5.104], [5.77, 7.773, -5.104], [9.616, 1.11, -5.104], [0.0, 4.442, -5.104], [-1.923, 7.773, -5.104], [1.923, 1.11, -5.104], [3.846, 4.442, -5.104], [1.923, 7.773, -5.104], [5.77, 1.11, -5.104], [-1.923, 5.552, -4.318], [-3.846, 8.883, -4.318], [0.0, 2.221, -4.318], [1.923, 5.552, -4.318], [0.0, 8.883, -4.318], [3.846, 2.221, -4.318], [5.77, 5.552, -4.318], [3.846, 8.883, -4.318], [7.693, 2.221, -4.318], [-1.923, 5.552, -1.963], [-3.846, 8.883, -1.963], [0.0, 2.221, -1.963], [1.923, 5.552, -1.963], [0.0, 8.883, -1.963], [3.846, 2.221, -1.963], [5.77, 5.552, -1.963], [3.846, 8.883, -1.963], [7.693, 2.221, -1.963], [0.0, 6.662, -1.178], [-1.923, 9.993, -1.178], [1.923, 3.331, -1.178], [3.846, 6.662, -1.178], [1.923, 9.993, -1.178], [5.77, 3.331, -1.178], [-3.846, 6.662, -1.178], [0.0, 0.0, -1.178], [-1.923, 3.331, -1.178], [0.0, 6.662, 1.178], [-1.923, 9.993, 1.178], [1.923, 3.331, 1.178], [3.846, 6.662, 1.178], [1.923, 9.993, 1.178], [5.77, 3.331, 1.178], [-3.846, 6.662, 1.178], [5.77, 9.993, 1.178], [-1.923, 3.331, 1.178], [1.923, 7.773, 1.963], [5.77, 1.11, 1.963], [3.846, 4.442, 1.963], [5.77, 7.773, 1.963], [9.616, 1.11, 1.963], [7.693, 4.442, 1.963], [-1.923, 7.773, 1.963], [1.923, 1.11, 1.963], [0.0, 4.442, 1.963], [1.923, 7.773, 4.318], [5.77, 1.11, 4.318], [3.846, 4.442, 4.318], [5.77, 7.773, 4.318], [9.616, 1.11, 4.318], [7.693, 4.442, 4.318], [-1.923, 7.773, 4.318], [1.923, 1.11, 4.318], [0.0, 4.442, 4.318], [3.846, 8.883, 5.104], [7.693, 2.221, 5.104], [5.77, 5.552, 5.104], [-3.846, 8.883, 5.104], [0.0, 2.221, 5.104], [-1.923, 5.552, 5.104], [0.0, 8.883, 5.104], [3.846, 2.221, 5.104], [1.923, 5.552, 5.104], [1.918, 5.549, 7.398], [0.082, 8.945, 7.401], [3.752, 8.946, 7.401], [-3.853, 8.894, 7.461], [0.054, 2.136, 7.46], [3.781, 2.136, 7.46], [5.748, 5.528, 7.56], [7.686, 2.151, 7.529], [-1.914, 5.528, 7.561], [3.804, 6.714, 8.156], [0.029, 6.713, 8.155], [1.917, 3.363, 8.234], [-1.873, 9.898, 8.271], [5.705, 9.899, 8.272], [-1.805, 3.216, 8.315], [5.637, 3.216, 8.32], [-3.853, 6.745, 8.348], [1.915, 9.991, 8.544], [7.686, 4.32, 10.028], [3.058, 7.56, 10.18], [0.769, 7.554, 10.18], [4.993, 9.363, 10.47], [-1.161, 9.363, 10.47], [1.918, 3.994, 10.481], [-1.194, 2.79, 10.666], [5.024, 2.794, 10.668], [-3.855, 7.345, 10.712], [1.918, 5.977, 11.724], [7.686, 0.868, 11.856], [1.918, 0.944, 12.138], [10.546, 0.948, 12.164], [4.826, 0.949, 12.163], [0.474, 3.47, 12.222], [3.356, 3.472, 12.227], [-2.404, 8.441, 12.228], [6.236, 8.442, 12.227], [4.844, 5.902, 12.244], [-1.008, 5.902, 12.246], [0.384, 8.46, 12.3], [3.449, 8.46, 12.301], [9.024, 3.444, 12.437], [6.349, 3.443, 12.439], [7.688, 5.816, 12.455], [1.92, 2.558, 14.585], [6.284, 0.09, 14.577], [9.095, 0.09, 14.576], [3.341, 0.097, 14.588], [0.5, 0.098, 14.587], [3.374, 5.062, 14.604], [0.466, 5.061, 14.604], [4.812, 7.541, 14.645], [-0.972, 7.539, 14.647], [7.69, 2.496, 14.702], [1.919, 7.531, 14.663], [6.207, 5.088, 14.737], [-2.368, 5.088, 14.738], [-0.959, 2.558, 14.796], [4.799, 2.558, 14.795], [-3.85, 7.587, 14.81], [3.36, 6.727, 17.057], [6.261, 1.712, 17.093], [-2.387, 6.73, 17.107], [0.491, 1.728, 17.069], [0.483, 6.728, 17.059], [3.351, 1.728, 17.067], [6.228, 6.731, 17.108], [9.12, 1.714, 17.095], [-0.952, 9.23, 17.01], [1.919, 4.237, 17.025], [4.793, 9.232, 17.01], [7.689, 4.22, 17.069], [1.92, 9.219, 17.048], [4.8, 4.244, 17.109], [-3.849, 9.251, 17.076], [-0.961, 4.244, 17.11], [0.484, 8.393, 19.462], [3.352, 3.415, 19.425], [6.232, 8.396, 19.422], [9.119, 3.404, 19.456], [-2.386, 8.396, 19.422], [0.488, 3.414, 19.428], [3.364, 8.395, 19.455], [6.258, 3.402, 19.454], [1.926, 0.903, 19.456], [-0.954, 5.901, 19.51], [7.688, 0.888, 19.501], [4.797, 5.898, 19.509], [4.816, 0.88, 19.422], [1.923, 5.899, 19.466], [10.567, 0.886, 19.424], [7.69, 5.878, 19.455]]}, "structure_relaxed_in_r2scan": {"lattice_angstrom": [[11.539, 0.0, 0.0], [-5.77, 9.993, 0.0], [3.605, 1.882, 36.525]], "species": ["Y", "Y", "Y", "Y", "Pt", "Pt", "Pt", "Pt", "Pt", "Pt", "Pt", "Pt", "Pt", "Pt", "Pt", "Pt", "Pt", "Pt", "Pt", "Pt", "Y", "Pt", "Pt", "Pt", "Pt", "Pt", "Pt", "Y", "Pt", "Pt", "Y", "Y", "Si", "Si", "Si", "Si", "Si", "Si", "Si", "Y", "Si", "Si", "Si", "Si", "Si", "Si", "Si", "Si", "Si", "Si", "Si", "Si", "Si", "Si", "Si", "Si", "Si", "Si", "Si", "Si", "Si", "Si", "Si", "Si", "Si", "Si", "Si", "Si", "Si", "Si", "Si", "Si", "Si", "Si", "Si", "Si", "Si", "Si", "Si", "Si", "Si", "Si", "Si", "Si", "Si", "Si", "Si", "Si", "Si", "Si", "Si", "Si", "Si", "Si", "Si", "Si", "Si", "Si", "Si", "Si", "Si", "Si", "Si", "Si", "Si", "Si", "Si", "Si", "Si", "Si", "Si", "Si", "Si", "Si", "Si", "Si", "Si", "Si", "Si", "Si", "Si", "Si", "Si", "Si", "Si", "Si", "Si", "Si", "Si", "Si", "Si", "Si", "Si", "Si", "Si", "Si", "Si", "Si", "Si", "Si", "Si", "Si", "Si", "Si", "Si", "Si", "Si", "Si", "Si", "Y", "Si", "Si", "Si", "Si", "Si", "Si", "Si", "Si", "Pt", "Y", "Y", "Pt", "Pt", "Pt", "Pt", "Pt", "Pt", "Y", "Y", "Pt", "Pt", "Pt", "Pt", "Pt", "Pt", "Pt", "Pt", "Pt", "Pt", "Pt", "Pt", "Pt", "Pt", "Pt", "Y", "Pt", "Pt", "Y", "Y", "Y", "Pt", "Pt", "Pt", "Pt", "Pt", "Pt", "Pt", "Pt", "Y", "Y", "Y", "Y", "Pt", "Pt", "Pt", "Pt", "Pt", "Pt", "Pt", "Pt", "Pt", "Pt", "Pt", "Pt", "Y", "Y", "Y", "Y", "Pt", "Pt", "Pt", "Pt"], "cartesian_positions_angstrom": [[1.196, 0.69, -14.819], [4.087, 5.668, -14.818], [6.952, 0.706, -14.812], [-1.672, 5.697, -14.735], [2.61, 8.169, -14.747], [5.564, 8.156, -14.729], [9.843, 0.737, -14.731], [-0.242, 8.193, -14.631], [1.207, 5.686, -14.634], [8.43, 3.179, -14.622], [6.967, 5.707, -14.628], [5.517, 3.188, -14.607], [2.644, 3.178, -14.605], [4.071, 0.701, -14.605], [-3.138, 8.177, -14.586], [-0.259, 3.185, -14.59], [4.079, 7.419, -12.457], [2.696, 9.81, -12.452], [5.405, 9.781, -12.462], [8.425, 4.865, -12.33], [1.214, 7.359, -12.328], [6.993, 2.379, -12.208], [1.156, 2.299, -12.226], [2.64, 4.859, -12.223], [-3.198, 9.849, -12.212], [5.56, 4.868, -12.21], [-0.249, 9.845, -12.231], [4.073, 2.355, -12.246], [-0.186, 4.811, -12.143], [-1.695, 7.418, -12.143], [6.963, 7.34, -12.178], [9.839, 2.358, -12.177], [4.072, 5.916, -10.696], [7.154, 0.565, -10.698], [0.883, 0.52, -10.678], [1.374, 3.868, -10.542], [-1.731, 9.23, -10.537], [6.572, 3.798, -10.41], [-0.961, 6.1, -10.364], [3.994, 8.966, -10.068], [8.594, 4.964, -9.972], [7.627, 0.088, -8.348], [3.894, 6.563, -8.347], [0.176, 0.103, -8.32], [9.586, 3.374, -8.371], [7.721, 6.616, -8.369], [-0.05, 6.634, -8.263], [1.858, 3.421, -8.276], [-1.879, 9.891, -8.274], [5.803, 3.353, -8.231], [1.922, 7.772, -7.587], [9.637, 1.16, -7.546], [5.826, 7.768, -7.544], [2.037, 1.178, -7.48], [3.84, 4.416, -7.455], [5.742, 1.121, -7.458], [-0.068, 4.439, -7.418], [-1.959, 7.717, -7.415], [7.7, 4.446, -7.365], [7.693, 4.442, -5.104], [5.77, 7.773, -5.104], [9.616, 1.11, -5.104], [0.0, 4.442, -5.104], [-1.923, 7.773, -5.104], [1.923, 1.11, -5.104], [3.846, 4.442, -5.104], [1.923, 7.773, -5.104], [5.77, 1.11, -5.104], [-1.923, 5.552, -4.318], [-3.846, 8.883, -4.318], [0.0, 2.221, -4.318], [1.923, 5.552, -4.318], [0.0, 8.883, -4.318], [3.846, 2.221, -4.318], [5.77, 5.552, -4.318], [3.846, 8.883, -4.318], [7.693, 2.221, -4.318], [-1.923, 5.552, -1.963], [-3.846, 8.883, -1.963], [0.0, 2.221, -1.963], [1.923, 5.552, -1.963], [0.0, 8.883, -1.963], [3.846, 2.221, -1.963], [5.77, 5.552, -1.963], [3.846, 8.883, -1.963], [7.693, 2.221, -1.963], [0.0, 6.662, -1.178], [-1.923, 9.993, -1.178], [1.923, 3.331, -1.178], [3.846, 6.662, -1.178], [1.923, 9.993, -1.178], [5.77, 3.331, -1.178], [-3.846, 6.662, -1.178], [0.0, 0.0, -1.178], [-1.923, 3.331, -1.178], [0.0, 6.662, 1.178], [-1.923, 9.993, 1.178], [1.923, 3.331, 1.178], [3.846, 6.662, 1.178], [1.923, 9.993, 1.178], [5.77, 3.331, 1.178], [-3.846, 6.662, 1.178], [5.77, 9.993, 1.178], [-1.923, 3.331, 1.178], [1.923, 7.773, 1.963], [5.77, 1.11, 1.963], [3.846, 4.442, 1.963], [5.77, 7.773, 1.963], [9.616, 1.11, 1.963], [7.693, 4.442, 1.963], [-1.923, 7.773, 1.963], [1.923, 1.11, 1.963], [0.0, 4.442, 1.963], [1.923, 7.773, 4.318], [5.77, 1.11, 4.318], [3.846, 4.442, 4.318], [5.77, 7.773, 4.318], [9.616, 1.11, 4.318], [7.693, 4.442, 4.318], [-1.923, 7.773, 4.318], [1.923, 1.11, 4.318], [0.0, 4.442, 4.318], [3.846, 8.883, 5.104], [7.693, 2.221, 5.104], [5.77, 5.552, 5.104], [-3.846, 8.883, 5.104], [0.0, 2.221, 5.104], [-1.923, 5.552, 5.104], [0.0, 8.883, 5.104], [3.846, 2.221, 5.104], [1.923, 5.552, 5.104], [1.919, 5.556, 7.403], [0.103, 8.935, 7.398], [3.732, 8.937, 7.395], [-3.852, 8.893, 7.474], [0.056, 2.127, 7.47], [3.785, 2.126, 7.468], [5.747, 5.527, 7.549], [7.692, 2.14, 7.51], [-1.91, 5.527, 7.547], [3.807, 6.713, 8.175], [0.026, 6.71, 8.175], [1.921, 3.368, 8.24], [-1.846, 9.88, 8.276], [5.679, 9.88, 8.275], [-1.806, 3.216, 8.312], [5.646, 3.215, 8.312], [-3.85, 6.732, 8.343], [1.919, 10.01, 8.552], [7.688, 4.297, 10.05], [3.05, 7.539, 10.208], [0.75, 7.56, 10.209], [4.921, 9.329, 10.48], [-1.09, 9.331, 10.472], [1.916, 3.978, 10.499], [-1.176, 2.768, 10.676], [5.027, 2.762, 10.675], [-3.835, 7.357, 10.703], [1.92, 5.965, 11.773], [7.687, 0.872, 12.001], [1.928, 0.934, 12.211], [10.546, 0.944, 12.156], [4.841, 0.941, 12.156], [0.465, 3.47, 12.234], [3.378, 3.47, 12.222], [-2.383, 8.423, 12.211], [6.235, 8.427, 12.197], [4.829, 5.911, 12.324], [-0.987, 5.91, 12.331], [0.451, 8.428, 12.372], [3.395, 8.434, 12.353], [9.039, 3.446, 12.438], [6.34, 3.447, 12.444], [7.689, 5.831, 12.445], [1.926, 2.566, 14.593], [6.277, 0.09, 14.607], [9.108, 0.088, 14.595], [3.361, 0.084, 14.585], [0.492, 0.081, 14.579], [3.367, 5.048, 14.621], [0.477, 5.05, 14.624], [4.82, 7.559, 14.662], [-0.975, 7.554, 14.671], [7.695, 2.512, 14.707], [1.924, 7.53, 14.73], [6.223, 5.082, 14.743], [-2.381, 5.077, 14.745], [-0.958, 2.553, 14.801], [4.805, 2.556, 14.801], [-3.847, 7.584, 14.806], [3.369, 6.721, 17.079], [6.261, 1.714, 17.093], [-2.39, 6.727, 17.102], [0.496, 1.725, 17.058], [0.479, 6.719, 17.082], [3.352, 1.723, 17.066], [6.233, 6.726, 17.105], [9.121, 1.712, 17.094], [-0.954, 9.233, 17.032], [1.924, 4.234, 17.038], [4.803, 9.236, 17.024], [7.693, 4.219, 17.085], [1.925, 9.234, 17.067], [4.806, 4.241, 17.11], [-3.846, 9.253, 17.065], [-0.956, 4.24, 17.104], [0.468, 8.4, 19.457], [3.345, 3.416, 19.427], [6.227, 8.401, 19.419], [9.11, 3.407, 19.457], [-2.396, 8.405, 19.419], [0.481, 3.416, 19.423], [3.365, 8.405, 19.44], [6.256, 3.408, 19.451], [1.916, 0.907, 19.435], [-0.966, 5.901, 19.496], [7.68, 0.895, 19.492], [4.793, 5.899, 19.496], [4.804, 0.886, 19.424], [1.914, 5.893, 19.459], [10.562, 0.893, 19.42], [7.683, 5.876, 19.449]]}}], "notes_on_the_results": {"notes": ["in 1 of its 3 cells the two crystals have mixed, so the interface isn't abrupt: the barrier there is that of the mixed layer found, and not of the contact's own crystal and face, and the interface energy includes the heat of that reaction, as far as this thin cell and short search let it go", "the search could add or remove atoms at the chemical potentials given, as if from a reservoir, and the interface energy includes what that gained; had the two crystals been their only source, with pure elements left over, the same cells would give 0.35 J/m², or less if those elements reacted in turn"]}, "run_times": ["structure search with the learned potential PET-MAD, 3 runs (174 to 222 atoms): 955 to 1,728 s each on 16 vCPUs (AMD EPYC).", "r²SCAN relaxation in our DFT code, 3 runs (174 to 222 atoms): 191 to 1,085 s each on 16 vCPUs (Intel Xeon).", "r²SCAN single point in our DFT code (179 atoms): 1,328 s on 16 vCPUs (AMD EPYC).", "r²SCAN single point in our DFT code (174 atoms): 339 s on 16 vCPUs (AMD EPYC).", "r²SCAN single point in our DFT code (222 atoms): 349 s on 60 vCPUs (Intel Xeon)."]}